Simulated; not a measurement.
{"formula": "Li4(OH)3Br", "space_group": "P2_1/m", "property": "Seebeck coefficient against doping and temperature", "of": {"carriers": "electrons"}, "method": {"name": "Boltzmann equation at a constant relaxation time, on HSE06's bands with spin–orbit coupling, as our own script fitted them to its levels and r²SCAN's", "program": "The DFT code and BoltzTraP2 26.3.1", "known_error": "In our only tests with gaps over 1 eV in r²SCAN, on three oxides and TiCoSb, whose gaps reach 2.2 eV, it fell short of all 14 measured coefficients, typically by a third."}, "notes": ["BoltzTraP2 interpolated the bands from 134 k-points that symmetry leaves distinct, and misses further points near the edges by about 2 meV.", "Each mass is that of one parabolic band with as many electrons and the same conductivity or Seebeck coefficient.", "The values without an axis are for grains of all orientations side by side. In so low a symmetry the axes are the conductivity's principal ones, which are found anew at each doping and temperature.", "While one sign of carrier conducts, the coefficient depends on how the relaxation time changes with energy, and not on its length. The second set of values has scattering in proportion to the density of states, which in doped crystals missed measurements by more, nearly always falling short, and sometimes had the wrong sign.", "The highest power factor is sought among the dopings of 10¹⁷ to 10²¹ per cm³ that give the coefficient the carriers' own sign, and leave the Fermi level within 0.5 eV of the gap.", "Doping only moves the Fermi level in the static crystal's bands, which is crude at 10²¹ per cm³. Phonon drag and polarons are left out, and whether the crystal can be so doped or so heated isn't calculated.", "The remaining notes are on the crystal's structure and ground state.", "The gap in r²SCAN is typically 20 to 30% too narrow, by our tests."], "caution": "Some of these results are doubtful; see the notes after them.", "values": {"net_doping_per_cm3": [1e+18, 1e+19, 1e+20, 1e+21], "seebeck_coefficient_microvolt_per_K": {"300 K": [-416, -224, -75, null], "600 K": [-507, -311, -134, null], "900 K": [-561, -364, -178, null]}, "seebeck_coefficient_with_scattering_by_density_of_states_microvolt_per_K": {"300 K": [-366, -180, -49, null], "600 K": [-458, -263, -96, null], "900 K": [-510, -313, -133, null]}, "seebeck_coefficient_by_axis_microvolt_per_K": {"best conducting": {"300 K": [-417, -225, -76, null], "600 K": [-508, -312, -135, null], "900 K": [-562, -365, -180, null]}, "second": {"300 K": [-416, -224, -75, null], "600 K": [-507, -311, -134, null], "900 K": [-561, -364, -179, null]}, "third": {"300 K": [-416, -224, -74, null], "600 K": [-506, -310, -132, null], "900 K": [-558, -361, -174, null]}}, "conductivity_over_relaxation_time_1e18_per_ohm_m_s": {"300 K": [0.051, 0.5, 4.9, null], "600 K": [0.049, 0.49, 4.8, null], "900 K": [0.048, 0.48, 4.6, null]}, "conductivity_over_relaxation_time_by_axis_1e18_per_ohm_m_s": {"best conducting": {"300 K": [0.058, 0.58, 5.6, null], "600 K": [0.056, 0.56, 5.5, null], "900 K": [0.055, 0.55, 5.4, null]}, "second": {"300 K": [0.048, 0.48, 4.6, null], "600 K": [0.046, 0.46, 4.5, null], "900 K": [0.045, 0.45, 4.4, null]}, "third": {"300 K": [0.046, 0.46, 4.4, null], "600 K": [0.045, 0.44, 4.3, null], "900 K": [0.043, 0.43, 4.1, null]}}, "fermi_level_above_the_conduction_band_bottom_eV": {"300 K": [-0.06, 0.01, 0.13, null], "600 K": [-0.17, -0.05, 0.12, null], "900 K": [-0.31, -0.13, 0.09, null]}, "conductivity_mass_in_electron_masses": {"300 K": [0.56, 0.56, 0.58, null], "600 K": [0.57, 0.58, 0.59, null], "900 K": [0.59, 0.59, 0.61, null]}, "seebeck_mass_in_electron_masses": {"300 K": [0.55, 0.55, 0.56, null], "600 K": [0.55, 0.56, 0.56, null], "900 K": [0.56, 0.56, 0.57, null]}, "highest_power_factor_over_relaxation_time_1e10_W_per_m_K2_s": {"300 K": 3.1, "600 K": 8.5, "900 K": 15}, "doping_at_that_power_factor_per_cm3": {"300 K": 4e+19, "600 K": 1e+20, "900 K": 2e+20}, "seebeck_coefficient_at_that_power_factor_microvolt_per_K": {"300 K": -130, "600 K": -134, "900 K": -135}, "gap_of_these_bands_eV": 6.11}, "structure": {"cell": {"a": 5.385, "b": 7.536, "c": 6.489, "beta": 93.14}, "sites": [["Li", "2e", 0.0732, 0.25, 0.4226], ["Li", "2e", 0.4007, 0.25, 0.19], ["Li", "4f", 0.3503, 0.5216, 0.6339], ["O", "2e", 0.7543, 0.25, 0.2669], ["O", "4f", 0.2896, 0.0552, 0.3539], ["H", "2e", 0.8351, 0.25, 0.1378], ["H", "4f", 0.1948, 0.5301, 0.272], ["Br", "2e", 0.1704, 0.25, 0.8339]], "relaxed_in": "r²SCAN", "starting_structure": "a measured one from the Crystallography Open Database"}, "ground_state": {"method": "r²SCAN", "program": "dft", "energy_above_hull_meV_per_atom": 0, "magnetic_order": "none"}, "notes_on_the_results": {"notes": ["The bands are r²SCAN's, corrected by a fit to HSE06's own levels at 65 k-points. Near the edges the fit misses a point that is left out of it by about 15 meV, on average.", "The bands have a gap of 6.11 eV, against a gap of 5.19 eV in r²SCAN with spin–orbit coupling.", "Within 0.3 eV of their bottom, the conduction bands have minima at Γ (one valley). Near the valence band's top the fit misses one of HSE06's own levels by 53 meV.", "A null Seebeck coefficient at one doping is where the Fermi level would lie over 0.5 eV beyond the gap, which wasn't calculated."]}, "run_times": {"this_property": ["r²SCAN+SOC single point with band energies, 5 runs (22 atoms, 36 k-points): from 6 s (bands at 4 k-points) to 15 s (bands at 41 k-points) on 16 vCPUs (AMD EPYC), summing to 56 s.", "Gaussian-process model of a hybrid's correction to the bands, 4 runs: 1 to 3 s each on 4 vCPUs (AMD EPYC), summing to 8 s.", "HSE06+SOC single point with band energies, 3 runs (22 atoms, 20 k-points, light settings): from 67 s (bands at 17 k-points) to 91 s (bands at 22 k-points) on 16 vCPUs (AMD EPYC), summing to 3.8 min.", "BoltzTraP2, band interpolation and Boltzmann transport (22 atoms, 16 bands, 134 irreducible k-points): 7 s on 4 vCPUs (AMD EPYC).", "BoltzTraP2, band interpolation and search for valleys (22 atoms, 16 bands, 134 irreducible k-points): 3 s on 4 vCPUs (AMD EPYC).", "Together these used 77 vCPU-minutes."]}}